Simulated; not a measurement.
{"formula": "Ag2NpO4", "space_group": "C2/m", "property": "Mössbauer parameters", "of": {"nucleus": "237Np"}, "method": {"name": "r²SCAN", "program": "dft", "known_error": "In our tests its isomer shifts missed 6 measured ones by 6 mm/s on average, of a range of 92."}, "notes": ["The parameters are for atoms at rest. They are calculated with harder PAW data than usual. Velocities are for the γ ray of 59.54 keV. They are calculated without the U, on the structure and in the magnetic order that r²SCAN+U gave. The coupling is eQVzz, for the ground level's tabulated quadrupole moment Q of +3886 mb (Stone, IAEA, INDC(NDS)-0833, 2021).", "The isomer shift is against NpAl₂, from the density at the nucleus by a straight line that is fitted to the measured shifts of 6 sites. So few sites, of which only one is in a metal, make the known error itself unsure. The one of Np(VI) was missed by 16 mm/s when it was left out of the fit. We haven't compared this nucleus's calculated couplings with measured ones.", "Spin–orbit coupling is left out, which can move the gradients at and beside Np. In our tests it moved some heavy elements' by next to nothing, and Bi's in Bi₂Se₃ by over half.", "The gradients are those of the magnetic state, whose order, uneven filling of the orbitals or slight distortion can give a site a gradient or an asymmetry that the structure's symmetry forbids.", "The remaining notes are on the crystal's structure and ground state.", "The ground state's moments on neptunium are the spins alone, without the orbital moments that spin–orbit coupling brings. The real moments on neptunium, and their order, may be quite different, or they may vanish.", "With spin–orbit coupling a gap in r²SCAN+U is usually too narrow, so it needn't be nearer the real one than the gap without.", "r²SCAN+U can choose the wrong magnetic order, or give one to a crystal that really has none."], "caution": "The crystal's structure or ground state is in some doubt; see the notes after the results.", "values": {"sites": {"Np": {"isomer_shift_mm_per_s": -52, "quadrupole_coupling_mm_per_s": null}}}, "structure": {"cell": {"a": 12.773, "b": 3.491, "c": 5.138, "beta": 114.68}, "sites": [["Ag", "4i", 0.2993, 0, 0.2619], ["Np", "2a", 0, 0, 0], ["O", "4i", 0.1421, 0, 0.3375], ["O", "4i", 0.4433, 0, 0.1581]], "relaxed_in": "r²SCAN+U (U = 1 eV on Np)", "starting_structure": "a calculated one from the Alexandria database"}, "ground_state": {"method": "r²SCAN+U", "program": "dft", "energy_above_hull_meV_per_atom": 0, "magnetic_order": "antiferromagnetic"}, "notes_on_the_results": {"notes": ["At Np the calculation gives a quadrupole coupling eQVzz of −161.61 mm/s, from Vzz = −82.6 along b and η = 0.21, with Vzz in 10²¹ V/m².", "No quadrupole coupling is given as a value, since the f shell may be partly filled, and this calculation can't be relied on for which of its orbitals are filled.", "No hyperfine field is given, since at Np it usually comes mostly from the 5f electrons' orbital moment, which needs spin–orbit coupling.", "The remaining notes are on the crystal's structure and ground state.", "The electrons with a U may settle in several states, and this is the lowest that a search found in this cell."]}, "run_times": {"this_property": ["r²SCAN single point, 2 runs (14 atoms, spin-polarised): 22 s (60 k-points) and 78 s (216 k-points) on 16 vCPUs (Intel Xeon).", "r²SCAN single point with electric field gradients (14 atoms, 216 k-points, spin-polarised, 800 eV cutoff): 2.3 min on 16 vCPUs (Intel Xeon).", "Together these used 63 vCPU-minutes."]}}